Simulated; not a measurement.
{"formula": "C20H14", "space_group": "P2_1", "property": "electric field gradients and quadrupole couplings", "method": {"name": "r²SCAN+rVV10", "program": "dft", "known_error": "In our tests on 74 crystals, 83 quadrupole couplings of various elements lay typically 10% from the measured ones, and within 25% four times in five, though small ones can be far off."}, "notes": ["The gradients are for atoms at rest. Vzz is the tensor's principal value of largest size. A coupling is the size of eQVzz/h, for the isotope's tabulated quadrupole moment Q (Stone, IAEA, INDC(NDS)-0833, 2021). A site's number counts its element's sites in the structure's order.", "Our tests had no ²H. Where water or a CH₃, NH₃ or NH₄ group turns, a measured coupling is an average, and can be far smaller.", "The remaining notes are on the crystal's structure and ground state.", "In a crystal of molecules, the gap in r²SCAN+rVV10 was typically 35 to 45% narrower than by G₀W₀ in our tests."], "structure": {"cell": {"a": 6.393, "b": 7.305, "c": 13.796, "beta": 95.6}, "sites": [["C", "2a", 0.0003, 0, 0.4068], ["C", "2a", 0.0364, 0.0329, 0.5076], ["C", "2a", 0.0594, 0.4386, 0.7949], ["C", "2a", 0.1286, 0.8902, 0.2557], ["C", "2a", 0.1502, 0.0676, 0.9706], ["C", "2a", 0.1628, 0.9186, 0.3572], ["C", "2a", 0.1751, 0.0222, 0.8747], ["C", "2a", 0.1912, 0.548, 0.6474], ["C", "2a", 0.2206, 0.5175, 0.7461], ["C", "2a", 0.226, 0.9892, 0.5606], ["C", "2a", 0.2429, 0.0265, 0.6642], ["C", "2a", 0.2366, 0.3411, 0.2896], ["C", "2a", 0.3208, 0.1269, 0.033], ["C", "2a", 0.354, 0.8722, 0.4121], ["C", "2a", 0.3723, 0.0341, 0.8391], ["C", "2a", 0.3863, 0.9075, 0.5098], ["C", "2a", 0.3997, 0.9905, 0.736], ["C", "2a", 0.405, 0.411, 0.2806], ["C", "2a", 0.4559, 0.5884, 0.0966], ["C", "2a", 0.4819, 0.6368, 0.0012], ["H", "2a", -0.0041, 0.0571, 0.9965], ["H", "2a", 0.0403, 0.9759, 0.8273], ["H", "2a", 0.0888, 0.594, 0.4554], ["H", "2a", 0.0855, 0.4137, 0.8726], ["H", "2a", 0.09, 0.2791, 0.3011], ["H", "2a", 0.1054, 0.0939, 0.6881], ["H", "2a", 0.2541, 0.8308, 0.2184], ["H", "2a", 0.3145, 0.6095, 0.6097], ["H", "2a", 0.2999, 0.1649, 0.1075], ["H", "2a", 0.3012, 0.5942, 0.1224], ["H", "2a", 0.3689, 0.554, 0.7865], ["H", "2a", 0.348, 0.6848, 0.9537], ["H", "2a", 0.4772, 0.8086, 0.375], ["H", "2a", 0.4645, 0.3717, 0.4511]], "relaxed_in": "r²SCAN+rVV10", "starting_structure": "a measured one from the Crystallography Open Database"}, "values": {"sites": {"C1": {"Vzz_1e21_V_per_m2": 2.85, "asymmetry": 0.07}, "C2": {"Vzz_1e21_V_per_m2": 3.01, "asymmetry": 0.13}, "C3": {"Vzz_1e21_V_per_m2": 3.08, "asymmetry": 0.13}, "C4": {"Vzz_1e21_V_per_m2": 2.78, "asymmetry": 0.26}, "C5": {"Vzz_1e21_V_per_m2": 2.9, "asymmetry": 0.19}, "C6": {"Vzz_1e21_V_per_m2": 2.94, "asymmetry": 0.08}, "C7": {"Vzz_1e21_V_per_m2": 2.78, "asymmetry": 0.16}, "C8": {"Vzz_1e21_V_per_m2": 3.09, "asymmetry": 0.22}, "C9": {"Vzz_1e21_V_per_m2": 2.96, "asymmetry": 0.18}, "C10": {"Vzz_1e21_V_per_m2": 2.66, "asymmetry": 0.36}, "C11": {"Vzz_1e21_V_per_m2": 2.77, "asymmetry": 0.23}, "C12": {"Vzz_1e21_V_per_m2": -2.49, "asymmetry": 0.27}, "C13": {"Vzz_1e21_V_per_m2": 3.08, "asymmetry": 0.08}, "C14": {"Vzz_1e21_V_per_m2": 2.99, "asymmetry": 0.25}, "C15": {"Vzz_1e21_V_per_m2": 2.47, "asymmetry": 0.61}, "C16": {"Vzz_1e21_V_per_m2": 3.0, "asymmetry": 0.3}, "C17": {"Vzz_1e21_V_per_m2": -1.65, "asymmetry": 0.63}, "C18": {"Vzz_1e21_V_per_m2": -2.53, "asymmetry": 0.08}, "C19": {"Vzz_1e21_V_per_m2": 2.8, "asymmetry": 0.19}, "C20": {"Vzz_1e21_V_per_m2": 3.04, "asymmetry": 0.12}, "H1": {"Vzz_1e21_V_per_m2": 2.91, "asymmetry": 0.06, "Vzz_axis": "towards a neighbouring C", "isotope": "2H", "quadrupole_coupling_size_MHz": 0.201, "highest_NQR_line_MHz": 0.154}, "H2": {"Vzz_1e21_V_per_m2": 2.86, "asymmetry": 0.07, "Vzz_axis": "towards a neighbouring C", "isotope": "2H", "quadrupole_coupling_size_MHz": 0.197, "highest_NQR_line_MHz": 0.152}, "H3": {"Vzz_1e21_V_per_m2": 2.81, "asymmetry": 0.08, "Vzz_axis": "towards a neighbouring C", "isotope": "2H", "quadrupole_coupling_size_MHz": 0.194, "highest_NQR_line_MHz": 0.149}, "H4": {"Vzz_1e21_V_per_m2": 2.9, "asymmetry": 0.06, "Vzz_axis": "towards a neighbouring C", "isotope": "2H", "quadrupole_coupling_size_MHz": 0.2, "highest_NQR_line_MHz": 0.153}, "H5": {"Vzz_1e21_V_per_m2": 3.14, "asymmetry": 0.01, "Vzz_axis": "towards a neighbouring C", "isotope": "2H", "quadrupole_coupling_size_MHz": 0.217, "highest_NQR_line_MHz": 0.163}, "H6": {"Vzz_1e21_V_per_m2": 2.77, "asymmetry": 0.09, "Vzz_axis": "towards a neighbouring C", "isotope": "2H", "quadrupole_coupling_size_MHz": 0.191, "highest_NQR_line_MHz": 0.148}, "H7": {"Vzz_1e21_V_per_m2": 2.86, "asymmetry": 0.07, "Vzz_axis": "towards a neighbouring C", "isotope": "2H", "quadrupole_coupling_size_MHz": 0.198, "highest_NQR_line_MHz": 0.152}, "H8": {"Vzz_1e21_V_per_m2": 2.85, "asymmetry": 0.06, "Vzz_axis": "towards a neighbouring C", "isotope": "2H", "quadrupole_coupling_size_MHz": 0.197, "highest_NQR_line_MHz": 0.151}, "H9": {"Vzz_1e21_V_per_m2": 2.83, "asymmetry": 0.06, "Vzz_axis": "towards a neighbouring C", "isotope": "2H", "quadrupole_coupling_size_MHz": 0.196, "highest_NQR_line_MHz": 0.15}, "H10": {"Vzz_1e21_V_per_m2": 2.88, "asymmetry": 0.06, "Vzz_axis": "towards a neighbouring C", "isotope": "2H", "quadrupole_coupling_size_MHz": 0.199, "highest_NQR_line_MHz": 0.152}, "H11": {"Vzz_1e21_V_per_m2": 2.88, "asymmetry": 0.06, "Vzz_axis": "towards a neighbouring C", "isotope": "2H", "quadrupole_coupling_size_MHz": 0.199, "highest_NQR_line_MHz": 0.152}, "H12": {"Vzz_1e21_V_per_m2": 2.86, "asymmetry": 0.06, "Vzz_axis": "towards a neighbouring C", "isotope": "2H", "quadrupole_coupling_size_MHz": 0.198, "highest_NQR_line_MHz": 0.152}, "H13": {"Vzz_1e21_V_per_m2": 2.83, "asymmetry": 0.07, "Vzz_axis": "towards a neighbouring C", "isotope": "2H", "quadrupole_coupling_size_MHz": 0.195, "highest_NQR_line_MHz": 0.15}, "H14": {"Vzz_1e21_V_per_m2": 2.85, "asymmetry": 0.07, "Vzz_axis": "towards a neighbouring C", "isotope": "2H", "quadrupole_coupling_size_MHz": 0.197, "highest_NQR_line_MHz": 0.151}}}, "ground_state": {"method": "r²SCAN+rVV10", "program": "dft", "energy_above_hull_meV_per_atom": 222, "magnetic_order": "none"}, "notes_on_the_results": {"notes": ["The remaining notes are on the crystal's structure and ground state.", "Its volume ends 5% smaller than in the measured structure from which it began. The calculation leaves out thermal and zero-point expansion."]}, "run_times": {"this_property": ["r²SCAN+rVV10 single point with electric field gradients (68 atoms, 75 k-points): 40 s on 16 vCPUs (Intel Xeon)."]}}